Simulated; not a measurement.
{"formula": "ZnTiO3", "space_group": "R3c", "property": "point defect", "of": {"defect": "interstitial H"}, "method": {"name": "HSE06 supercell at one k-point, with the atoms held where r²SCAN left them after a search in PBEsol, and corrected for its size", "program": "VASP 6.6.1, with our DFT code for the band gap and the permittivities, and pydefect 0.10.1 for the correction", "known_error": "This sort of defect wasn't checked systematically, but donors' levels deeper than 0.1 eV were 0.3 eV from measured ones on average, and anion vacancies' 0.5 eV."}, "notes": ["Charges from +1 to −1 were calculated, in a supercell of 80 atoms whose images lie 10.2 Å apart. There, at one mean-value k-point, away from Γ, VASP relaxed ten defect structures with PBEsol, and then, with r²SCAN, the best at each charge that the defect held. A relaxation stops, often at its first step in the second functional, once it is predicted to gain under 4 meV more in the first or 8 meV in the second, and that gain is counted. One that runs out of steps may have up to 50 meV left. The size correction (after Kumagai and Oba) uses a static permittivity of 28 to 37 by axis.", "Only its likeliest places were calculated, so a lower one may have been missed. Only the nearest neighbours are listed, so longer bonds may be left out.", "The remaining notes are on the crystal's structure and ground state.", "A real form can lie above another if it is made at high pressure or temperature. DFT can also misrank two forms, as r²SCAN puts rutile above anatase, and hcp Co above bcc.", "In a wide-gap oxide of Ti, V, Nb, Ta, Mo or W, the gap in r²SCAN is typically 0 to 15% below the measured edge of absorption, by our tests."], "caution": "Some of these results are doubtful; see the notes after them.", "structure": {"cell": {"a": 5.083, "c": 13.752}, "sites": [["Zn", "6a", 0, 0, 0], ["Ti", "6a", 0, 0, 0.2204], ["O", "18b", 0.0429, 0.3434, 0.2829]], "relaxed_in": "r²SCAN", "starting_structure": "a calculated one from the Materials Project"}, "values": {"host_band_gap_eV": 4.57, "stable_charges": [1, 0, -1], "transition_levels": [{"charges": "+1/0", "above_valence_band_eV": 3.7, "below_conduction_band_eV": 0.87}, {"charges": "0/-1", "above_valence_band_eV": 4.36, "below_conduction_band_eV": 0.21}]}, "ground_state": {"method": "r²SCAN", "program": "our DFT code", "energy_above_hull_meV_per_atom": 35, "magnetic_order": "none"}, "notes_on_the_results": {"notes": ["VASP then ran HSE06 on three of the defect's structures and on the perfect cell, with the atoms held. Those are the states that were stable in r²SCAN or might become so, and the hybrid hasn't tested any other charge. The valence-band top is the perfect cell's highest level, moved by r²SCAN's step from its k-point to the true top, and the gap of 4.6 eV is HSE06's by our DFT code.", "As the Fermi level rises through the gap, the defect's charge goes from +1 to 0, then −1. (+1/0) lies 3.70 eV above the valence-band top and 0.87 eV below the conduction-band bottom. (0/−1) lies 4.36 eV above the valence-band top and 0.21 eV below the conduction-band bottom.", "Counting from the valence-band top, the study from r²SCAN's energies, in the same gap, has (+1/0) at 3.84 eV; (0/−1) unsettled at 3.96 eV. That study's energy at a charge of 0 isn't plain r²SCAN's, whose self-interaction tends to spread a carrier. The trapped electron's energy is taken from its orbital, as calculated in the same structure without that carrier.", "At a charge of +1, it has 1 O at 1.00 Å. At a charge of 0, with one unpaired electron and 85% of the atoms' spin on one Ti, it has 1 O at 0.99 Å. At a charge of −1, it has 1 Ti at 1.67 Å and 1 Zn at 1.79 Å.", "With self-interaction taken out, the study in r²SCAN traps an electron 0.73 eV from the conduction-band bottom, at a charge of 0. Methods can differ by half an eV or more on such a carrier, even on one structure.", "In the study in r²SCAN, the last electron at a charge of −1 is bound hardly more deeply, if at all, than one that traps itself in the perfect crystal, which gains 0.46 eV with its self-interaction avoided. So it may belong or pass to the host, and that charge may not be stable. In such a compound of Ti, HSE06's gap may be too wide as well as too narrow, and the levels' depths err with it.", "The remaining notes are on the crystal's structure and ground state.", "Another structure of this formula, one from the Materials Project in space group R-3, lies 26 meV per atom below the crystal."]}, "run_times": {"this_property": ["Our DFT code, r²SCAN single point (10 atoms, 108 k-points): 6 s on 4 vCPUs (Intel Xeon 6975P-C).", "Our DFT code, HSE06 single point with band energies (10 atoms, 4×4×4 k-mesh, bands at 2 k-points): 19 s on 16 vCPUs (AMD EPYC).", "Our DFT code, r²SCAN single point with band energies (10 atoms, 6×6×6 k-mesh, bands at 4 k-points): 11 s on 4 vCPUs (AMD EPYC).", "Our DFT code, r²SCAN DFPT Γ-point phonons, permittivity and Born charges with their ground state (10 atoms, 108 k-points, further k-points of its own for the field's response): 24 s on 4 vCPUs (AMD EPYC 9R45).", "pydefect, finite-size charge corrections, 20 runs: 1 to 4 s each on 4 vCPUs, summing to 45 s.", "Its runs, timed or not, include those on the perfect crystal, and the semilocal search for the defect's structures."]}}